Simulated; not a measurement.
{"formula": "ZnMnIn2O6", "space_group": "R3", "property": "orbital make-up of the electronic states", "method": {"name": "r²SCAN+U (U = 1.7 eV on Mn), with Löwdin's projections of the states", "program": "our DFT code", "known_error": "In our tests on eleven compounds of Cr to Ni, VASP's U, which acts on other orbitals than our DFT code's, gave the d states 1 to 9 points more of the valence edge, in one made the lowest empty state another band's, and moved the d states' centre up by up to 0.4 eV and the anion's p down by up to 0.6 in the five where those were compared, while another choice of orbitals often changes a share by 10 to 60% of itself."}, "notes": ["Our DFT code projects the states on free atoms' orbitals, made orthogonal by Löwdin's method, and our own script averages over energy, so counts and shares are approximate.", "A shell's centre is the mean energy of the middle 80% of its filled states, over all its element's atoms, and its marks are the means around their 10% and 90% points. Its count includes its share of the bonds, so a formally empty shell has one too.", "What a shell has below the lowest energy that is counted, as in the 2s bands of N, O and F, is left out, so its count can be short.", "In our tests against measurement (in arXiv:1505.05245 and arXiv:2007.11150), r²SCAN put the d states of Zn and Cd 1.6 to 3.2 eV too high.", "Energies are from the valence-band top, and states are counted down to −12 eV, or −17 for Zn 3d and In 5s. A shell may have gaps between its marks, so its centre is a mean and needn't be a level. Weight in a distant band can pull a mark far out, and the centre too.", "The U lowers the filled states of the shell that it acts on and raises the empty ones, so these figures depend on its size.", "The shares of the highest filled and the lowest empty state are means over any states that are degenerate with them. Those within 0.3 eV can differ, since a flatter band nearby can outweigh that state.", "The rest of the states lies in shells that aren't named, such as most elements' outer s, or in no orbital, as between the atoms. Most metals' empty p shells aren't projected on, so their neighbours' counts and shares take in part of that weight.", "These states are calculated without spin–orbit coupling, which would split In 5p.", "The remaining notes are on the crystal's structure and ground state.", "In our tests on oxides, the gap in r²SCAN with a U missed measured ones by 0.5 eV on average, and was about as often too wide as too narrow.", "r²SCAN+U can choose the wrong magnetic order, or give one to a crystal that really has none."], "values": {"filled_shells": {"Zn 3d": {"electrons_per_atom": 9.9, "centre_eV": -4.33, "lower_mark_eV": -5.3, "upper_mark_eV": -2.2}, "Mn 3d": {"electrons_per_atom": 4.8, "centre_eV": -3.65, "lower_mark_eV": -5.7, "upper_mark_eV": -1.2}, "In 5s": {"electrons_per_atom": 0.5, "centre_eV": -4.77, "lower_mark_eV": -6.2, "upper_mark_eV": -2.4}, "In 5p": {"electrons_per_atom": 0.7, "centre_eV": -3.29, "lower_mark_eV": -5.4, "upper_mark_eV": -1.3}, "O 2p": {"electrons_per_atom": 5.0, "centre_eV": -2.38, "lower_mark_eV": -5.2, "upper_mark_eV": -0.4}}, "shares_within_0.3_eV_of_the_valence_band_top_percent": {"O 2p": 86, "Zn 3d": 7, "Mn 3d": 4, "the rest": 3}, "shares_within_0.3_eV_of_the_conduction_band_bottom_percent": {"Mn 3d": 49, "O 2p": 36, "In 5p": 3, "In 5s": 1, "the rest": 11}, "shares_of_the_highest_filled_state_percent": {"O 2p": 85, "Zn 3d": 8, "Mn 3d": 5, "the rest": 2}, "shares_of_the_lowest_empty_state_percent": {"Mn 3d": 50, "O 2p": 32, "In 5p": 3, "In 5s": 1, "the rest": 14}, "other_spins_edge_below_the_valence_band_top_eV": 0.05, "other_spins_edge_above_the_conduction_band_bottom_eV": 0.79, "top_and_bottom_have_opposite_spins": false}, "structure": {"cell": {"a": 5.267, "c": 13.866}, "sites": [["Zn", "3a", 0, 0, 0], ["Mn", "3a", 0, 0, 0.4836], ["In", "3a", 0, 0, 0.2723], ["In", "3a", 0, 0, 0.7801], ["O", "9b", 0.0036, 0.6225, 0.2207], ["O", "9b", 0.0599, 0.3712, 0.0605]], "relaxed_in": "r²SCAN+U (U = 1.7 eV on Mn)", "starting_structure": "a calculated one from the Alexandria database"}, "ground_state": {"method": "r²SCAN+U", "program": "our DFT code", "energy_above_hull_meV_per_atom": 50, "magnetic_order": "ferromagnetic"}, "run_times": {"this_property": ["Our DFT code, r²SCAN+U single point with density of states (10 atoms, 6×6×6 k-mesh, 13×13×13 k-mesh for the density of states, spin-polarised): 48 s on 16 vCPUs (AMD EPYC)."]}}